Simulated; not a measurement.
{"formula": "NiPd7Cu4", "space_group": "P-1", "property": "electric field gradients and quadrupole couplings", "method": {"name": "r²SCAN", "program": "our DFT code", "known_error": "In our tests on 74 crystals, none a known magnet or with a U, 83 quadrupole couplings lay typically 10% from the measured ones, but small ones can be far off, and in four salts with nearly degenerate d orbitals Fe's Mössbauer splittings were mostly 1.6 to 3 times too large."}, "notes": ["The gradients are for atoms at rest. Vzz is the tensor's principal value of largest size. A coupling is the size of eQVzz/h, for the isotope's tabulated quadrupole moment Q (Stone, IAEA, INDC(NDS)-0833, 2021). A site's number counts its element's sites in the structure's order.", "The gradient at Ni is less sure than the known error says. In our repeats of gradients over 0.3 × 10²¹ V/m² that passed our other checks, our DFT code's and VASP's sizes differed by over a quarter at 17 of 48 sites of Ni and 12 of 44 of Ir, against 4% of all others.", "The gradients are those of the magnetic state, whose order, uneven filling of the orbitals or slight distortion can give a site a gradient or an asymmetry that the structure's symmetry forbids. Where it makes a site's atoms differ, the largest is given. An NQR line leaves out the hyperfine field of that order, which would split it.", "The remaining notes are on the crystal's structure and ground state.", "r²SCAN can give a metal moments that are too large, or that the real one lacks, and can choose the wrong order."], "caution": "Some of these results are doubtful; see the notes after them.", "values": {"sites": {"Ni": {"Vzz_1e21_V_per_m2": -3.07, "asymmetry": 0.93, "isotope": "61Ni", "quadrupole_coupling_size_MHz": 12.0, "highest_NQR_line_MHz": 6.83}, "Pd1": {"Vzz_1e21_V_per_m2": 2.79, "asymmetry": 0.82, "isotope": "105Pd", "quadrupole_coupling_size_MHz": 44.5, "highest_NQR_line_MHz": 12.1}, "Pd2": {"Vzz_1e21_V_per_m2": 2.8, "asymmetry": 0.85, "isotope": "105Pd", "quadrupole_coupling_size_MHz": 44.6, "highest_NQR_line_MHz": 12.1}, "Pd3": {"Vzz_1e21_V_per_m2": 0.71, "asymmetry": 0.83, "isotope": "105Pd", "quadrupole_coupling_size_MHz": 11.4, "highest_NQR_line_MHz": 3.09}, "Pd4": {"Vzz_1e21_V_per_m2": 1.97, "asymmetry": 0.41, "isotope": "105Pd", "quadrupole_coupling_size_MHz": 31.5, "highest_NQR_line_MHz": 9.15}, "Cu1": {"Vzz_1e21_V_per_m2": 1.08, "asymmetry": 0.24, "Vzz_axis": "at 74° to its shortest bond (to Pd)", "isotope": "63Cu", "quadrupole_coupling_size_MHz": 5.72, "highest_NQR_line_MHz": 2.89}, "Cu2": {"Vzz_1e21_V_per_m2": 1.24, "asymmetry": 0.15, "Vzz_axis": "at 88° to its shortest bond (to Pd)", "isotope": "63Cu", "quadrupole_coupling_size_MHz": 6.62, "highest_NQR_line_MHz": 3.32}}}, "structure": {"cell": {"a": 4.678, "b": 5.329, "c": 7.082, "alpha": 76.74, "beta": 72.09, "gamma": 88.42}, "sites": [["Ni", "1a", 0, 0, 0], ["Pd", "1c", 0, 0.5, 0], ["Pd", "2i", 0.1625, 0.9208, 0.3347], ["Pd", "2i", 0.3273, 0.3324, 0.6633], ["Pd", "2i", 0.4884, 0.7522, 0.9973], ["Cu", "2i", 0.1678, 0.4166, 0.3337], ["Cu", "2i", 0.3373, 0.8318, 0.6633]], "relaxed_in": "r²SCAN", "starting_structure": "a calculated one from the Alexandria database"}, "ground_state": {"method": "r²SCAN", "program": "our DFT code", "energy_above_hull_meV_per_atom": 34, "magnetic_order": "ferromagnetic"}, "notes_on_the_results": {"notes": ["By Löwdin's projections, Cu1's d orbitals hold 9.77 electrons, and dxy + dx²−y² − (dxz + dyz)/2 − dz² is 0.00, with z along the axis of Vzz; Cu2's d orbitals hold 9.79 electrons, and dxy + dx²−y² − (dxz + dyz)/2 − dz² is +0.01, with z along the axis of Vzz. These counts move charge from anions to cations, so they compare only between sites with like neighbours, and to about 0.03 electron. A positive imbalance makes Vzz more positive, but uneven p orbitals, which aren't counted, often outweigh it.", "The gradient at Pd1, Pd2, Pd3 and Pd4 is what is left of large parts that cancel. In our repeats of gradients over 0.3 × 10²¹ V/m² that passed our other checks, our DFT code's and VASP's sizes differed by over a quarter at 3 of 36 sites of Pd and 12 of 55 of Pt.", "At Ni, Pd1, Pd2, Pd3 and Pd4, a coarser mesh of k-points may change the gradient by up to a quarter, or by 0.04 × 10²¹ V/m² where it is small.", "Where the asymmetry is near 1, Vzz's sign and axis say little."]}, "run_times": {"this_property": ["Our DFT code, r²SCAN single point with electric field gradients, 2 runs (12 atoms, spin-polarised): 9.2 min (630 k-points) and 17 min (1,152 k-points) on 16 vCPUs (Intel Xeon).", "Our DFT code, r²SCAN single point (12 atoms, 704 k-points, spin-polarised): 4.2 min on 16 vCPUs (AMD EPYC).", "Together these used 8.0 vCPU-hours."]}}